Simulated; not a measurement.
{"formula": "TaWS4", "space_group": "Amm2", "property": "plasma frequency and Fermi velocity", "method": {"name": "r²SCAN+rVV10", "program": "Our DFT code and BoltzTraP2 26.3.1", "known_error": "In our tests on 28 metals, its plasma frequencies missed the measured ones by 13% in the median and were mostly too high, most of all in the magnets Fe and FeSn, at 1.7 and 2.6 times the measured."}, "notes": ["BoltzTraP2 interpolated the bands from 770 irreducible k-points. The sums over the Fermi surface are at 300 K, without spin–orbit coupling. The plasma frequency is Drude's, unscreened. All electrons are taken to have one mean free path λ, which isn't calculated. Correlations that make electrons heavier are left out."], "caution": "The crystal's structure or ground state is in some doubt; see the notes after the results.", "structure": {"cell": {"a": 3.26, "b": 12.371, "c": 5.635}, "sites": [["Ta", "2a", 0, 0, 0], ["W", "2b", 0.5, 0, 0.4917], ["S", "4d", 0, 0.1237, 0.6574], ["S", "4e", 0.5, 0.1263, 0.1651]], "relaxed_in": "r²SCAN+rVV10", "starting_structure": "a calculated one from the Open Quantum Materials Database"}, "values": {"plasma_frequency_eV": 2.16, "rms_fermi_velocity_1e5_m_per_s": 3.2, "resistivity_times_mean_free_path_1e-16_ohm_m2": 34.1, "lowest_plasma_frequency_eV": 0.47, "highest_plasma_frequency_eV": 2.98, "resistivity_times_mean_free_path_along_best_axis_1e-16_ohm_m2": 17.6, "resistivity_times_mean_free_path_along_worst_axis_1e-16_ohm_m2": 657}, "ground_state": {"method": "r²SCAN+rVV10", "program": "our DFT code", "energy_above_hull_meV_per_atom": 16, "magnetic_order": "none"}, "repeats": [{"of": "a sum over the Fermi surface", "report": ["Fermi surface at 300 K, on the structure that our DFT code relaxed, by BoltzTraP2 on VASP's bands in r²SCAN+rVV10 without spin–orbit coupling.", "The plasma frequency is 2.98 eV along c, 2.22 along a and 0.47 along b, with a root mean square of 2.16. The root-mean-square velocity is 3.19 × 10⁵ m/s. On its own k-mesh and at 300 K, this sum has 0.33 states per eV and atom at the Fermi level.", "With one mean free path for all electrons, the resistivity times that path is 17.6 × 10⁻¹⁶ Ω m² along c, 33.8 along a and 656 along b, with a harmonic mean of 34.1.", "Each run chooses its own uniform k-mesh, which here has 4,864 points, so part of any difference from another run may be the mesh's."], "run_times": {"this_calculation": ["BoltzTraP2, band interpolation and Boltzmann transport, 3 runs (6 atoms, 2 bands): from 2 s (120 irreducible k-points) to 4 s (770 irreducible k-points) on 4 vCPUs (AMD EPYC), summing to 9 s."]}}], "notes_on_the_results": {"notes": ["The plasma frequency is 2.98 eV along c, 2.22 along a and 0.47 along b, with a root mean square of 2.16. On their own k-mesh, these sums have 0.33 states per eV and atom at the Fermi level.", "The resistivity times λ is 17.6 × 10⁻¹⁶ Ω m² along c, 33.7 along a and 657 along b, with a harmonic mean of 34.1.", "The remaining notes are on the crystal's structure and ground state.", "The crystal's relaxation moved far from the starting structure."]}, "run_times": {"this_property": ["Our DFT code, r²SCAN+rVV10 single point with band energies (6 atoms, 384 k-points, bands at 120 k-points): 27 s on 4 vCPUs (Intel Xeon).", "Our DFT code, r²SCAN+rVV10 single point with band energies, 4 runs (6 atoms, 384 k-points): from 12 s (bands at 296 k-points) to 22 s (bands at 320 k-points) on 16 vCPUs (Intel Xeon), summing to 67 s.", "BoltzTraP2, band interpolation and Boltzmann transport, 3 runs (6 atoms, 2 bands): from 2 s (296 irreducible k-points) to 5 s (770 irreducible k-points) on 4 vCPUs (AMD EPYC), summing to 10 s.", "Together these used 20 vCPU-minutes."]}}